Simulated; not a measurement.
{"formula": "CsFeMo2O8", "space_group": "P-3", "property": "lattice thermal conductivity", "of": {"temperature_K": 300}, "method": {"name": "the phonons' Boltzmann equation with three-phonon, four-phonon and isotope scattering but none by spins, and wave-like tunnelling between branches, on forces from r²SCAN+U", "program": "The DFT code, and phono3py 4.13, with our own scripts for the force constants, the four-phonon rates and the isotopes' scattering", "known_error": "In our test of r²SCAN near 300 K on 7 crystals with such strongly damped phonons, it was typically a factor of 1.4 from the measured value, and mostly too low. None of those was a metal or a magnet, or held hydrogen. Our first tests had four-phonon rates from the quartic constants alone. With this record's method, on r²SCAN's or r²SCAN+rVV10's forces from the DFT code, 68 crystals' conductivities near 300 K lay a median of 12% above their measured values, and missed them by a factor of 1.3 on average. Most of those have no molecular ion."}, "notes": ["The crystal is taken as perfectly ordered, and any mixing of its elements on one kind of site, as in a solid solution, would usually lower the conductivity, and greatly if their masses differ widely.", "The conductivity is a mean over directions, for the perfect lattice as it is at 0 K, whether or not that survives to this temperature.", "The force constants were fitted to the forces in 58 randomly displaced supercells, with Born charges found by perturbation theory with PBEsol+U, on the crystal as relaxed in that, with a U of 3.5 eV on Fe and 4.38 eV on Mo.", "The strongest bonds set the cubic forces' share, which says little of a loosely held atom.", "The carriers' medians are weighted by the heat that each mode carries, and that of the free path needn't be the product of the other two. These medians follow whichever modes still carry the heat, so more scattering can raise them.", "The carriers' speed along a direction is only its part that way, and the figures that name no direction are of the mean.", "Branches are counted from the lowest at each wavevector.", "The phonons' mesh has 847 wavevectors, and a listed mode's share of the heat is that of all its equivalent wavevectors together. The modes nearest Γ also stand for the longer waves that the mesh misses, so their shares, and those of the lowest frequencies, depend on the mesh.", "Tunnelling between branches is in the conductivity, and is left out of the shares of the heat and of the medians.", "An element's sites are numbered in the order in which the structure lists them.", "The heat capacity and the diffusivity too are the vibrations' alone.", "Wavevectors q are in the reciprocal axes of the conventional cell.", "The remaining notes are on the crystal's structure and ground state.", "In our tests on oxides, the gap in r²SCAN with a U missed measured ones by 0.5 eV on average, and was about as often too wide as too narrow.", "r²SCAN+U can choose the wrong magnetic order, or give one to a crystal that really has none."], "caution": "Some of these results are doubtful; see the notes after them.", "values": {"conductivity_W_per_m_K": 1.4, "conductivity_by_axis_W_per_m_K": {"a": 1.8, "b": 1.8, "c": 0.54}, "isotopically_pure_conductivity_W_per_m_K": 1.4, "conductivity_in_100_nm_grains_W_per_m_K": 1.3, "conductivity_by_axis_within_one_100_nm_grain_W_per_m_K": {"a": 1.6, "b": 1.6, "c": 0.49}, "frequency_below_which_heat_is_carried_in_100_nm_grains_cm-1": {"50%": 76, "90%": 322}, "percent_of_heat_by_the_lowest_three_branches_in_100_nm_grains": 42, "lattice_thermal_diffusivity_mm2_per_s": 0.81, "isochoric_heat_capacity_MJ_per_m3_K": 1.72, "heat_carriers": {"median_free_path_nm": 3.4, "median_speed_km_per_s": 2.0, "median_lifetime_ps": 1.9, "percent_of_heat_capacity_that_carries_half_the_heat": 4.6}, "heat_carriers_along_the_best_direction": {"median_speed_km_per_s": 1.6, "median_lifetime_ps": 1.7, "percent_of_heat_capacity_that_carries_half_the_heat": 3.0}, "heat_carriers_along_the_worst_direction": {"median_speed_km_per_s": 1.2, "median_lifetime_ps": 4.2, "percent_of_heat_capacity_that_carries_half_the_heat": 0.58}, "frequency_below_which_heat_is_carried_cm-1": {"50%": 62, "90%": 314}, "percent_of_heat_by_frequency_cm-1": {"0 to 50": 46, "50 to 100": 23, "100 to 150": 6, "150 to 200": 5, "200 to 250": 4, "250 to 300": 4, "300 to 350": 6, "350 to 400": 1, "over 400": 5}, "percent_of_heat_by_branch": {"1": 16, "2": 20, "3": 13, "4": 2, "5": 5, "6": 7, "7 to 36": 39}, "modes_that_carry_the_most_heat": [{"branch": 2, "at": "q = (1/11, 0, 0)", "equivalent_wavevectors": 6, "frequency_cm-1": 17, "speed_km_per_s": 2.5, "lifetime_ps": 44, "percent_of_heat": 5.9}, {"branch": 3, "at": "q = (1/11, 0, 0)", "equivalent_wavevectors": 6, "frequency_cm-1": 21, "speed_km_per_s": 3.3, "lifetime_ps": 16, "percent_of_heat": 3.8}, {"branch": 2, "at": "q = (0, 1/11, 1/7)", "equivalent_wavevectors": 6, "frequency_cm-1": 21, "speed_km_per_s": 2.3, "lifetime_ps": 16, "percent_of_heat": 1.6}, {"branch": 2, "at": "q = (1/11, 0, 1/7)", "equivalent_wavevectors": 6, "frequency_cm-1": 21, "speed_km_per_s": 2.4, "lifetime_ps": 14, "percent_of_heat": 1.5}, {"branch": 3, "at": "q = (1/11, 0, 1/7)", "equivalent_wavevectors": 6, "frequency_cm-1": 27, "speed_km_per_s": 3.2, "lifetime_ps": 7.6, "percent_of_heat": 1.4}, {"branch": 1, "at": "q = (1/11, 0, 0)", "equivalent_wavevectors": 6, "frequency_cm-1": 14, "speed_km_per_s": 2.2, "lifetime_ps": 12, "percent_of_heat": 1.3}, {"branch": 2, "at": "q = (1/11, 1/11, 0)", "equivalent_wavevectors": 6, "frequency_cm-1": 28, "speed_km_per_s": 2.3, "lifetime_ps": 15, "percent_of_heat": 1.3}, {"branch": 3, "at": "q = (0, 1/11, 1/7)", "equivalent_wavevectors": 6, "frequency_cm-1": 27, "speed_km_per_s": 3.1, "lifetime_ps": 6.1, "percent_of_heat": 1.1}], "heat_capacity_weighted_anharmonic_linewidth_percent_of_frequency": 4.3, "cubic_forces_at_classical_thermal_displacements_percent_of_harmonic": 15, "four_phonon_percent_of_heat_carrying_phonons_scattering": 13, "tunnelling_percent_of_conductivity": 20}, "structure": {"cell": {"a": 5.567, "c": 8.219}, "sites": [["Cs", "1a", 0, 0, 0], ["Fe", "1b", 0, 0, 0.5], ["Mo", "2d", "1/3", "2/3", 0.2928], ["O", "2d", "1/3", "2/3", 0.083], ["O", "6g", 0.0882, 0.3248, 0.3577]], "relaxed_in": "r²SCAN+U (U = 2.5 eV on Fe and 2.7 eV on Mo)", "starting_structure": "a calculated one from the Materials Project"}, "ground_state": {"method": "r²SCAN+U", "program": "dft", "energy_above_hull_meV_per_atom": 0, "magnetic_order": "antiferromagnetic"}, "notes_on_the_results": {"notes": ["The isotopes' scattering is by Tamura's formula, with each atom's density of modes from our own sum over 27,777 wavevectors, in place of phono3py's widths.", "The four-phonon rates are our own sum of the golden rule. Beside the quartic constants, their amplitude has the cubic ones in second order, which cancel much of the quartic term where stiff bonds swing.", "Resonances, which the three-phonon rates already count, are subtracted from the four-phonon ones, and a rate that then falls below zero is set to zero.", "The forces are those of the antiferromagnetic state that was calculated, at 0 K. Its spins then have less symmetry than the crystal, so the fit averages the force constants over their domains, and misses the harmonic forces by 0.7%. Heat that the spins carry is left out, and so is their scattering of phonons. That scattering would lower the lattice's part, above all where the spins are disordered. In our test at 300 K, MnF₂, MnO and MnTe, and NiO and Fe₂O₃ with a U, came out at 0.7 to 1.4 times their measured conductivities, but Cr₂O₃ at 3.4 times.", "The conductivity would be 13% higher without four-phonon scattering, and 1% lower in the relaxation-time approximation.", "Our own correction for the longest sound waves, which phono3py's mesh samples poorly, gives 7% of the conductivity.", "The grains' walls are taken to scatter every phonon. The conductivity in grains includes 0.28 W/(m K) of tunnelling, which was calculated again with the walls' scattering added to the modes' widths. The values by axis within one grain include tunnelling.", "Tunnelling isn't calculated again for the mean values without four-phonon scattering and with one isotope of each element, but is held at 0.28 W/(m K).", "By the fitted force constants, the lowest optical mode at Γ is 58 cm⁻¹, with 70% of its kinetic energy on O (64% on O2) and 30% on Mo; and the lowest mode of the waves that double the cell, at A, is 35 cm⁻¹, moving the atoms mostly along c, with 52% of its kinetic energy on Mo, 34% on O (26% on O2) and 14% on Fe. Under 40 cm⁻¹ the fit can be off by tens of cm⁻¹, and can hide a weak instability. A mode can be low because its atoms are heavy, so these shares needn't show which atom is held most loosely.", "At 300 K its phonons are strongly damped. Heat then also shifts their frequencies, which is left out, and can change the value by a third or more.", "A separate calculation of its harmonic spectrum, by frozen waves, found no imaginary mode at its own wavevectors."]}, "run_times": {"this_property": ["Drawing of randomly displaced supercells: 2 s on 4 vCPUs (AMD EPYC).", "r²SCAN+U single point, 62 runs (spin-polarised): from 17 s (72 atoms, 4 k-points) to 70 s (120 atoms, 4 k-points) on 16 vCPUs (AMD EPYC), summing to 34 min.", "PBEsol+U single point, 2 runs (24 atoms, spin-polarised): 9 s (24 k-points) and 22 s (96 k-points) on 16 vCPUs (AMD EPYC).", "PBEsol+U relaxation (24 atoms, 24 k-points, spin-polarised, 7 steps): 20 s on 16 vCPUs (AMD EPYC).", "PBEsol+U single point with band energies, 2 runs (24 atoms, 96 k-points, spin-polarised): 34 s (bands at 60 k-points) and 48 s (bands at 124 k-points) on 16 vCPUs (AMD EPYC).", "PBEsol+U DFPT permittivity and Born charges with their ground state (24 atoms, 45 k-points, further k-points of its own for the field's response, spin-polarised): 70 s on 16 vCPUs (AMD EPYC).", "phono3py and our own script, phonon Boltzmann transport with three-phonon scattering and randomly sampled four-phonon processes, after a fit of force constants to given forces (12 atoms, 847 three-phonon q-points): 13 min on 16 vCPUs (AMD EPYC).", "Together these used 14 vCPU-hours."]}}